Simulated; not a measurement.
{"formula": "BaIr2GaAs", "space_group": "I4mm", "property": "electron–phonon coupling and superconductivity", "method": {"name": "Harmonic phonons and their coupling to the electrons by linear response in PBEsol, with spin–orbit coupling, and then the isotropic Eliashberg equations, with an assumed μ* of 0.13, the conventional value (arXiv:cond-mat/9604124), which we take at the phonons' root mean square energy", "program": "dft", "known_error": "In our tests on 11 heavy superconductors it gave 0.4 to 3.4 times the measured transition temperatures, and typically 0.8 times."}, "notes": ["The mesh of phonons stands for a supercell 12 Å wide. The electrons' smearing of 0.4 eV, with which the phonons were calculated, can hide a weak charge-density wave. For the sums over the Fermi surface, the phonons and their coupling were interpolated onto a much denser mesh.", "A transition temperature of zero means that none was found down to 0.1 K.", "It's in PBEsol since we don't run r²SCAN's linear response with spin–orbit coupling."], "caution": "Some of these results are doubtful; see the notes after them.", "structure": {"cell": {"a": 4.199, "c": 12.071}, "sites": [["Ba", "2a", 0, 0, 0], ["Ir", "4b", 0, 0.5, 0.241], ["Ga", "2a", 0, 0, 0.3492], ["As", "2a", 0, 0, 0.6393]], "relaxed_in": "r²SCAN", "starting_structure": "a calculated one from the Open Quantum Materials Database"}, "values": {"electron_phonon_coupling_lambda": 0.22, "lambda_by_the_element_that_moves": {"Ba": 0.05, "Ir": 0.11, "Ga": 0.03, "As": 0.03}, "three_lowest_branches_share_of_lambda_percent": 43, "most_strongly_coupled_share_of_the_zone_that_gives_half_of_lambda_percent": 40, "superconducting_temperature_K": 0.0, "superconducting_temperature_at_other_mu_star_K": {"0.10": 0, "0.16": 0}, "superconducting_temperature_anisotropic_K": 0.0, "sommerfeld_coefficient_with_phonon_enhancement_mJ_per_K2_per_mol_of_formula_units": 3.5, "states_of_both_spins_at_fermi_level_per_eV_per_atom": 0.24, "plasma_energy_eV": 3.0, "root_mean_square_fermi_speed_1e6_m_per_s": 0.54, "coupling_weighted_logarithmic_mean_phonon_energy_meV": 12, "coupling_weighted_root_mean_square_phonon_energy_meV": 15, "lambda_times_mean_square_phonon_energy_meV2": 48, "phonon_energy_below_which_half_of_lambda_lies_meV": 11, "highest_phonon_energy_meV": 31}, "ground_state": {"method": "r²SCAN", "program": "dft", "energy_above_hull_meV_per_atom": 14, "magnetic_order": "none"}, "notes_on_the_results": {"notes": ["The values aren't for the structure given, but for the one to which it relaxes again in PBEsol without spin–orbit coupling, where its volume is 4.2% smaller and its cell's proportions change by 3%.", "With an eighth of the points on the mesh for the Fermi surface, λ comes out within 1%. The full mesh's density of states is within 3% of the converged one. The phonons' own mesh wasn't refined. At q = (0.5, 0, 0.5) in the reciprocal axes of the cell that is given, where a distortion would double the primitive cell, the phonons are merely interpolated, so an instability there could be missed."]}, "run_times": {"this_property": ["PBEsol single point, 2 runs (5 atoms): 6 s (100 k-points) and 14 s (864 k-points) on 4 vCPUs (Intel Xeon).", "PBEsol relaxation (5 atoms, 400 k-points, 6 steps): 16 s on 4 vCPUs (Intel Xeon).", "PBEsol+SOC DFPT electron–phonon coupling with its ground state, Boltzmann resistivity and Eliashberg equations (5 atoms, 432 k-points, 16-point q-mesh, 8,192-point fine k- and q-mesh): 2.8 h on 60 vCPUs (Intel Xeon).", "Together these used 169 vCPU-hours."]}}